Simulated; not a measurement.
{"material": "amorphous La₂O₃ on 4H-SiC", "family": "amorphous insulators on GaN and silicon carbide", "design": {"channel": "4H-SiC", "host": "La", "guest": null, "share": 0.2, "nitrogen": 0}, "what": "one cell of amorphous La₂O₃", "formula": "La36O54", "method": "Quenched from the melt with the learned potential PET-MAD, which also gave the vibrations, and relaxed with its cell in r²SCAN (our DFT code). The gap with vibrations is from one snapshot, so its difference from the gap at rest is noisy. A gap is at Γ. It passes over one filled level for every 20 anions, and up to as many empty ones that are spread over fewer than ten atoms. The optical permittivity is from r²SCAN in VASP.", "check_against_measurements": {"summary": "Barriers for holes were compared with 18 photoemission values from three groups, mostly of simple oxides on GaN. A change of insulator within one group's values was 0.63 eV off, against 1.03 eV for predicting no change, but among the metal oxides alone it was hardly better than predicting no change. Barriers for electrons failed the same check (1.6 eV off, no better than no change), and oxynitrides, the interface's own dipole and the other properties are unchecked.", "properties": {"barrier for holes": {"bar": "missed, with an error in a change of 0.63 eV, where 0.5 was allowed and predicting no change gives 1.03", "least_change_taken_as_resolved": "0.65 eV"}}, "failed": {"barrier for electrons": "an error in a change of 1.63 eV, against a bar of 0.50 and 1.60 for predicting no change"}}, "caveats": ["The hybrid's gaps of these glasses can miss those of real films by about 2 eV either way. Silica's is 9.9 eV against a measured 8.9 (Afanas'ev and Stesmans, 2000), and MgO's barriers on GaN are 2.3 eV for holes and 0.1 for electrons, against a measured 1.2 and 2.8 (Supardan and colleagues, 2019)."], "caution": "Some of these results are doubtful; see the notes after them.", "quench_ps": 13.8, "partly_crystallised": true, "density_g_cm3": 6.399, "optical_permittivity_zz": 4.371, "gap_ev": {"r2scan": 3.842, "hse06": 4.829, "dielectric_dependent_pbe0": 5.385, "dielectric_dependent_pbe0_with_vibrations": 5.23}, "cations": {"La": {"anions_around": 6.556, "median_bond_angstrom": 2.481}}, "largest_force_left_ev_angstrom": 0.047, "structure_from_learned_potential": {"lattice_angstrom": [[11.433, 0.0, 0.0], [0.0, 11.433, 0.0], [0.0, 0.0, 11.433]], "sites_fractional": [["O", 0.8632, 0.2153, 0.5485], ["La", 0.2557, 0.5564, 0.7685], ["O", 0.5185, 0.1316, 0.3159], ["O", 0.059, 0.8169, 0.1869], ["La", 0.0013, 0.1415, 0.4285], ["La", 0.5779, 0.9199, 0.3585], ["O", 0.4292, 0.1938, 0.9194], ["O", 0.0592, 0.5287, 0.7099], ["La", 0.0631, 0.9483, 0.0054], ["La", 0.0542, 0.6109, 0.5139], ["La", 0.6866, 0.8993, 0.9488], ["La", 0.5971, 0.6395, 0.7974], ["O", 0.8555, 0.0107, 0.3248], ["O", 0.6732, 0.6824, 0.0129], ["La", 0.8269, 0.4108, 0.6492], ["La", 0.4956, 0.3721, 0.6525], ["O", 0.4659, 0.1815, 0.574], ["La", 0.8285, 0.7252, 0.1611], ["O", 0.2979, 0.6659, 0.1876], ["O", 0.9883, 0.2842, 0.7465], ["O", 0.6578, 0.9953, 0.5435], ["O", 0.8459, 0.4931, 0.8424], ["La", 0.2803, 0.5016, 0.3336], ["O", 0.3883, 0.9065, 0.4338], ["O", 0.5892, 0.7657, 0.509], ["La", 0.3227, 0.1147, 0.4376], ["La", 0.642, 0.2252, 0.9014], ["O", 0.9799, 0.7608, 0.6226], ["O", 0.7813, 0.7884, 0.7985], ["La", 0.7335, 0.4762, 0.0164], ["O", 0.1845, 0.4701, 0.9573], ["La", 0.4999, 0.6784, 0.1494], ["La", 0.7769, 0.8275, 0.6073], ["O", 0.8894, 0.6646, 0.3633], ["La", 0.9727, 0.8581, 0.3728], ["O", 0.2043, 0.2805, 0.3991], ["O", 0.5264, 0.8425, 0.8154], ["La", 0.6732, 0.6005, 0.4234], ["O", 0.2494, 0.5107, 0.541], ["O", 0.6278, 0.3999, 0.4861], ["O", 0.6769, 0.2648, 0.6972], ["O", 0.2965, 0.3498, 0.7509], ["La", 0.005, 0.3619, 0.9248], ["La", 0.2388, 0.1444, 0.8274], ["O", 0.2705, 0.0819, 0.2337], ["O", 0.4789, 0.5665, 0.3365], ["O", 0.983, 0.2329, 0.2411], ["O", 0.3232, 0.9835, 0.7344], ["O", 0.4547, 0.5786, 0.6695], ["La", 0.9479, 0.6711, 0.8117], ["O", 0.5757, 0.3537, 0.0705], ["La", 0.1749, 0.2599, 0.1813], ["La", 0.5227, 0.0191, 0.692], ["O", 0.4087, 0.6248, 0.9326], ["O", 0.4549, 0.8776, 0.1727], ["O", 0.7473, 0.2677, 0.2919], ["O", 0.3576, 0.3686, 0.1791], ["O", 0.2736, 0.9796, 0.988], ["O", 0.1129, 0.192, 0.9907], ["La", 0.3292, 0.8245, 0.8738], ["La", 0.4322, 0.0757, 0.1075], ["O", 0.1612, 0.1351, 0.603], ["O", 0.9225, 0.5609, 0.0776], ["La", 0.397, 0.4045, 0.9741], ["La", 0.141, 0.3371, 0.5975], ["La", 0.9064, 0.4265, 0.2846], ["La", 0.8887, 0.1056, 0.7222], ["O", 0.106, 0.4662, 0.2313], ["La", 0.134, 0.922, 0.6335], ["O", 0.756, 0.6068, 0.623], ["O", 0.969, 0.4251, 0.4814], ["O", 0.0553, 0.0039, 0.8083], ["La", 0.5608, 0.3577, 0.2671], ["O", 0.7157, 0.5111, 0.2247], ["O", 0.7014, 0.0424, 0.8061], ["La", 0.6753, 0.1914, 0.4771], ["O", 0.1126, 0.7563, 0.9237], ["O", 0.8613, 0.9169, 0.0536], ["O", 0.8238, 0.2778, 0.9996], ["O", 0.1324, 0.9701, 0.4154], ["La", 0.3817, 0.7113, 0.529], ["O", 0.2539, 0.748, 0.6865], ["La", 0.8136, 0.1294, 0.16], ["O", 0.1993, 0.7157, 0.4119], ["O", 0.6602, 0.7601, 0.2639], ["La", 0.2568, 0.8599, 0.2693], ["O", 0.637, 0.0739, 0.0551], ["O", 0.9337, 0.9812, 0.5691], ["La", 0.1274, 0.62, 0.0882], ["O", 0.5706, 0.4355, 0.8468]]}, "structure_after_r2scan": {"lattice_angstrom": [[11.229, -0.197, 0.064], [-0.197, 11.578, 0.134], [0.064, 0.134, 11.711]], "sites_fractional": [["O", 0.8823, 0.2304, 0.5211], ["La", 0.2607, 0.549, 0.765], ["O", 0.5114, 0.1413, 0.3188], ["O", 0.052, 0.812, 0.1901], ["La", 0.0282, 0.1335, 0.4317], ["La", 0.5871, 0.9164, 0.3569], ["O", 0.4288, 0.1977, 0.9233], ["O", 0.0574, 0.5256, 0.7166], ["La", 0.0653, 0.9491, 0.0012], ["La", 0.059, 0.635, 0.5298], ["La", 0.6912, 0.8994, 0.9451], ["La", 0.5976, 0.6323, 0.8063], ["O", 0.785, 0.015, 0.3294], ["O", 0.6725, 0.6756, 0.0197], ["La", 0.8256, 0.417, 0.6516], ["La", 0.5, 0.3712, 0.6476], ["O", 0.4678, 0.1837, 0.5699], ["La", 0.8372, 0.7226, 0.159], ["O", 0.2965, 0.6635, 0.1886], ["O", 0.9827, 0.2801, 0.7417], ["O", 0.6578, 0.9948, 0.5551], ["O", 0.8346, 0.4814, 0.8452], ["La", 0.2725, 0.5037, 0.333], ["O", 0.3873, 0.9108, 0.4367], ["O", 0.5942, 0.7623, 0.4974], ["La", 0.3344, 0.1119, 0.432], ["La", 0.646, 0.2313, 0.9012], ["O", 0.984, 0.7654, 0.6533], ["O", 0.78, 0.7803, 0.8057], ["La", 0.7514, 0.476, 0.0308], ["O", 0.1853, 0.4641, 0.9546], ["La", 0.5012, 0.6827, 0.1508], ["La", 0.7805, 0.8155, 0.6088], ["O", 0.8753, 0.7192, 0.4223], ["La", 0.9401, 0.8879, 0.3534], ["O", 0.1933, 0.2816, 0.3966], ["O", 0.5303, 0.8454, 0.8139], ["La", 0.6793, 0.5994, 0.4211], ["O", 0.2522, 0.5068, 0.5403], ["O", 0.6357, 0.3952, 0.4805], ["O", 0.6821, 0.2557, 0.6938], ["O", 0.2911, 0.3441, 0.7435], ["La", 0.0079, 0.3545, 0.9132], ["La", 0.2413, 0.1453, 0.8219], ["O", 0.2607, 0.0803, 0.2341], ["O", 0.4857, 0.5521, 0.3222], ["O", 0.982, 0.2055, 0.2461], ["O", 0.3221, 0.9849, 0.7331], ["O", 0.4579, 0.5765, 0.6694], ["La", 0.9475, 0.666, 0.8277], ["O", 0.578, 0.3692, 0.0745], ["La", 0.1713, 0.2558, 0.175], ["La", 0.5306, 0.0281, 0.6962], ["O", 0.4042, 0.6219, 0.925], ["O", 0.4542, 0.8781, 0.1807], ["O", 0.7397, 0.2721, 0.2804], ["O", 0.3527, 0.3668, 0.1784], ["O", 0.2772, 0.9748, 0.9842], ["O", 0.1188, 0.191, 0.9857], ["La", 0.3278, 0.8238, 0.8654], ["La", 0.4246, 0.068, 0.1038], ["O", 0.1552, 0.1352, 0.5987], ["O", 0.9319, 0.5976, 0.0369], ["La", 0.3984, 0.4017, 0.9753], ["La", 0.1365, 0.3427, 0.5929], ["La", 0.9118, 0.3954, 0.3125], ["La", 0.8847, 0.1053, 0.7057], ["O", 0.0949, 0.4589, 0.2209], ["La", 0.1303, 0.9222, 0.6364], ["O", 0.7424, 0.5996, 0.6299], ["O", 0.9683, 0.4593, 0.4903], ["O", 0.0483, 0.0078, 0.8066], ["La", 0.5493, 0.3527, 0.2673], ["O", 0.7728, 0.527, 0.2362], ["O", 0.7116, 0.0491, 0.8144], ["La", 0.6828, 0.1861, 0.4686], ["O", 0.1192, 0.7635, 0.9257], ["O", 0.8594, 0.9251, 0.0653], ["O", 0.8269, 0.281, 0.0072], ["O", 0.1247, 0.9491, 0.4204], ["La", 0.3877, 0.7137, 0.5336], ["O", 0.2519, 0.7434, 0.6815], ["La", 0.8019, 0.1282, 0.1585], ["O", 0.2187, 0.6984, 0.4095], ["O", 0.6641, 0.757, 0.26], ["La", 0.2499, 0.8515, 0.2778], ["O", 0.6296, 0.0748, 0.0477], ["O", 0.9271, 0.9784, 0.5583], ["La", 0.1373, 0.615, 0.0772], ["O", 0.5631, 0.4255, 0.8392]]}, "notes_on_the_results": {"known_limit": "Against 12 measured cases on GaN and SiC, ten of this method's conduction edges were within about 0.8 eV, as often high as low. MgO's was about 3 eV too low, and that of an oxide of Al and Ti 1.5 eV too high. So a change in the barrier for electrons between insulators was no better than predicting none. "}, "run_times": ["r²SCAN and HSE06 on the channel's crystal in our DFT code (8 atoms): 8 s on 16 vCPUs (Intel Xeon).", "melt, quench and vibrations of the glass with PET-MAD, 6 runs (90 atoms): 837 to 2,904 s each on 4 vCPUs (AMD EPYC, Intel Xeon).", "r²SCAN relaxation of the glass in our DFT code, 6 runs (90 atoms): 275 to 450 s each on 16 vCPUs (AMD EPYC, Intel Xeon).", "levels of the glass in our DFT code, once with HSE06 and twice with dielectric-dependent PBE0, 6 runs (90 atoms): 260 to 976 s each on 16 vCPUs (AMD EPYC, Intel Xeon).", "melt and quench of the insulator on the channel with PET-MAD, 10 runs (265 atoms): 684 to 1,823 s each on 16 vCPUs (AMD EPYC, Intel Xeon).", "r²SCAN relaxation of the stack in our DFT code, 10 runs (361 atoms): 187 to 464 s each on 16 vCPUs (AMD EPYC, Intel Xeon)."]}